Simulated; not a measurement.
{"formula": "Sc3Au2Zn9", "space_group": "Immm", "property": "optical response and colour of a metal", "method": {"name": "r²SCAN", "program": "dft", "known_error": "In our tests on 21 metals, its reflectance near 633 nm missed the measured one by 4 percentage points in the median, but by 19 to 28 in copper, TiN and AuAl₂, and in an earlier test by 38 in VN."}, "notes": ["The spectrum is that of independent particles, without local fields or spin–orbit coupling. The free electrons' damping isn't calculated, but taken as 0.1 eV. The transitions between bands are smeared by 0.1 eV, and their lifetimes, which would smooth peaks and dips, are left out.", "A reflectance is a flat surface's at normal incidence, and the colour is that of its mirror reflection in daylight. They and ε are means over polarisations. The film is free-standing and has that mean ε, and the sunlight is AM1.5G. The sphere is far smaller than the wavelength, and a value for a range is a mean over photon energy.", "The lowest plasmon is taken as the first energy at which ε₁ rises through zero with an ε₂ under 2, or under 5 if that zero is sharp. The strongest peak of energy loss can lie far higher. Over 8 eV ε₁ often grazes zero, so the plasmon can be many eV wide, and another zero could have counted. Its energy hasn't been tested against measurement."], "caution": "The crystal's structure or ground state is in some doubt; see the notes after the results.", "values": {"unscreened_plasma_energy_of_free_electrons_eV": 4.5, "least_unscreened_plasma_energy_over_polarisations_eV": 3.86, "polarisation_of_plasmon_and_onset": "along a", "lowest_plasmon_eV": 12.67, "interband_onset_eV": null, "reflectance_percent": {"450 nm": 47, "550 nm": 56, "633 nm": 66, "650 nm": 68}, "permittivity_at_633_nm": {"ε1": -10, "ε2": 13}, "interband_ε2": {"0.5 eV": 85, "0.75 eV": 54, "1 eV": 42, "1.25 eV": 39, "1.5 eV": 23, "2 eV": 12, "3 eV": 10, "5 eV": 8.0}, "plasmonic_quality_−ε1/ε2_at_633_nm": 0.83, "colour_CIELAB": {"L*": 80, "a*": 3, "b*": 10, "C*": 10}, "sunlight_absorbed_by_an_opaque_piece_percent": 33, "daylight_through_a_10_nm_film_percent": 34, "width_of_hyperbolic_range_eV": 0.0, "absorption_of_a_small_sphere_in_water_um2_per_um3": {"400 to 700 nm": 22, "700 to 1350 nm": 3.8}, "mean_interband_ε2_from_800_to_2500_nm": 45}, "structure": {"cell": {"a": 4.22, "b": 9.506, "c": 11.583}, "sites": [["Sc", "2a", 0, 0, 0], ["Sc", "4i", 0, 0, 0.2876], ["Au", "4h", 0, 0.165, 0.5], ["Zn", "2d", 0.5, 0, 0.5], ["Zn", "8l", 0, 0.2723, 0.1461], ["Zn", "8l", 0, 0.373, 0.3528]], "relaxed_in": "r²SCAN", "starting_structure": "a calculated one from the Alexandria database"}, "ground_state": {"method": "r²SCAN", "program": "dft", "energy_above_hull_meV_per_atom": 50, "magnetic_order": "none"}, "notes_on_the_results": {"notes": ["The free electrons' plasma energy is 4.50 eV (4.8 along a, 3.9 along b and 4.7 along c). The plasmon is given for light polarised along a, where the crystal conducts best. That polarisation's ε₁ first rises through zero at 2.52 eV, but with an ε₂ of 8.9 that is too damped to count as a plasmon. The lowest zero that is sharp, or has little loss, is the plasmon at 12.67 eV.", "Up to 8 eV, the mean ε₂ of the transitions between bands has a local peak of 12 at 3.6 eV. For light polarised along a, the ε₂ of the transitions between bands is already over 1 at 0.3 eV, the lowest energy that is looked at, so no onset is given. A clear window, in which it stays under 1 just above the plasmon, is looked for only where the plasmon lies under 5 eV.", "At 633 nm, by axis, ε is −6.9 + 11i along a, −12 + 15i along b and −13 + 12i along c. Depending on the polarisation, it reflects 60% along a, 68% along b and 71% along c, a contrast of 11 points.", "The absorption of a small sphere of it in water has no strong, clear peak between 0.5 and 5 eV, but rises to 65 μm² per μm³ by 5 eV. The sphere's plasmon needs ε₁ near −3.5 and a small ε₂.", "From 2.52 eV to 3.59 eV, ε₁ is negative for one polarisation and positive for another, and that is the widest of several such stretches. But to count as hyperbolic it has to be larger in size than ε₂ in both, and no such range is 0.05 eV wide. Within that stretch it comes nearest at 2.88 eV, where ε is 5.5 + 10i along a, −1.0 + 9.6i along b and −5.4 + 8.0i along c.", "The remaining notes are on the crystal's structure and ground state.", "Started from a learned potential's guess instead, DFT relaxes the crystal into another form, with space group Immm and 16.45 Å³ per atom, which is 10 meV per atom lower, and which the energy above the hull doesn't count."]}, "run_times": {"this_property": ["r²SCAN single point with independent-particle optics (14 atoms, 288 k-points, 144-point k-mesh for the optics, 177 bands, k·p interpolation between the k-points): 4.2 min on 4 vCPUs (Intel Xeon)."]}}